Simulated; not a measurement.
{"formula": "CuGaS2", "space_group": "I-42d", "property": "the optical frequencies, with the atoms that move in each", "method": {"name": "lattice dynamics at Γ, starting from the crystal as relaxed in OFR2", "program": "VASP 6.6.1", "run_in": "OFR2", "as_run": ["VASP calculated the vibrations at Γ from displacements in OFR2, for the relaxed crystal."], "in_general": "The harmonic frequencies at the zone centre of the primitive cell are calculated in the ground state's own method and magnetic order, for a metal or an insulator. They leave out the longitudinal shift, anharmonicity and the rest of the zone, so they can't show that a crystal is stable. Against 15 or more crystals' measurements, r²SCAN's and HSE06's highest frequency was typically 2 or 3% off, more if soft. Our DFT code gives the force constants, or VASP the forces on displaced atoms, from which our own scripts take them. The scripts impose the crystal's symmetry and the acoustic sum rule, and find the modes."}, "notes": ["VASP calculated the vibrations at Γ from displacements in OFR2, for the relaxed crystal."], "structure": {"cell": {"a": 5.296, "c": 10.489}, "sites": [["Cu", "4a", 0, 0, 0], ["Ga", "4b", 0, 0, 0.5], ["S", "8d", 0.2474, 0.25, 0.125]], "relaxed_in": "OFR2", "starting_structure": "a measured one from the Crystallography Open Database"}, "values": {"lowest_optical_vibration_at_Γ_in_cm⁻¹": 79, "highest_vibration_at_Γ_without_the_longitudinal_shift_in_cm⁻¹": 358}, "notes_on_the_results": {"notes": ["Optical vibrations at Γ in cm⁻¹, each with the element that has the largest share of its kinetic energy: 79 (×2, 73% Cu), 98 (49% Cu), 106 (73% Cu), 116 (×2, 59% Ga), 171 (×2, 51% Cu), 197 (64% Ga), 262 (72% S), 275 (×2, 77% S), 301 (100% S), 309 (100% S), 328 (×2, 69% S), 343 (100% S), 350 (×2, 81% S), 354 (81% S), 358 (83% S). In a polar crystal these are the transverse frequencies.", "Each element's frequency in cm⁻¹, if one of its atoms moved in every primitive cell, all in step, with the other atoms held, as a root mean square over sites and directions: Cu 137, Ga 200 and S 294. The root mean square of all the frequencies at Γ, with the three acoustic ones as zero, is 241 cm⁻¹."]}, "run_times": {"this_calculation": ["VASP, OFR2 forces in one displaced cell for Γ phonons, 12 runs (8 atoms, 147 k-points): 67 s to 2.2 min each on 16 vCPUs, summing to 21 min."]}}